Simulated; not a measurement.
{"formula": "Y3Mg2RuIr2Zn", "space_group": "Amm2", "property": "relaxed structure and formation energy", "method": {"name": "r²SCAN", "program": "our DFT code", "known_error": "On alloys and other crystals with few anions or none in our tests, it missed measured formation enthalpies by 0.05 eV per atom and volumes by 1.5% on average. Its competing phases and elements may have used any of our builds. Put on one zero, their energies agreed within 0.13 meV per atom in nine of ten, but about one magnetic run in fifty ended in another state."}, "notes": ["A learned potential took the relaxation's first steps, and DFT finished it. No distortion of lower symmetry was looked for, except any that an order of spins or orbitals brings, so the crystal may be unstable against one.", "The values with spin–orbit coupling rest on a further run, with no atom moved. All the others leave it out. In our tests on six compounds, our DFT code and VASP differed by 0.01 eV per atom on average in the coupling's effect on the formation energy.", "The hull is built from a list of measured and predicted phases of these elements, in the same method. Most of those were relaxed by a learned potential and then loosely by DFT, which in a few left the potential's cell as it was.", "In our tests the cohesive energies of 22 transition metals missed by 0.4 eV per atom on average, and a compound carries its elements' errors in proportion.", "The states at the Fermi level are averaged over about 0.1 eV.", "A label such as Y1 counts that element's sites, in the structure's order.", "Our list of phases has no other structure of this formula, so none was compared."], "caution": "Some of these results are doubtful; see the notes after them.", "structure": {"cell": {"a": 4.01, "b": 12.437, "c": 7.157}, "sites": [["Y", "2a", 0, 0, 0], ["Y", "4d", 0, 0.2017, 0.3691], ["Mg", "4e", 0.5, 0.1211, 0.6977], ["Ru", "2a", 0, 0, 0.5606], ["Ir", "4e", 0.5, 0.1657, 0.0756], ["Zn", "2b", 0.5, 0, 0.3336]], "relaxed_in": "r²SCAN", "before_relaxation": {"source": "a calculated one from the Open Quantum Materials Database", "space_group": "Amm2", "cell": {"a": 4.029, "b": 12.521, "c": 7.192}, "sites": [["Y", "2a", 0, 0, 0], ["Y", "4d", 0, 0.2011, 0.3713], ["Mg", "4e", 0.5, 0.1216, 0.7004], ["Ru", "2a", 0, 0, 0.5664], ["Ir", "4e", 0.5, 0.1665, 0.0773], ["Zn", "2b", 0.5, 0, 0.3349]]}}, "values": {"formation_energy_eV_per_atom": -0.565, "energy_above_hull_meV_per_atom": 39, "cohesive_energy_eV_per_atom": 4.77, "band_gap_eV": 0.0, "states_at_fermi_level_per_eV_per_atom": 0.31, "unenhanced_sommerfeld_coefficient_mJ_per_K2_per_mol_of_atoms": 0.72, "density_g_per_cm3": 8.06, "volume_Å3_per_atom": 19.83, "magnetic_order": "none", "formation_energy_with_spin_orbit_eV_per_atom": -0.546, "band_gap_with_spin_orbit_eV": 0.0, "states_at_fermi_level_with_spin_orbit_per_eV_per_atom": 0.33, "dimensions_of_bonding": 3, "is_polar": true, "nearest_neighbours_Å": {"Ru–Zn": 2.58, "Mg–Ru": 2.69, "Mg–Ir": 2.76, "Y–Ru": 2.86, "Y–Ir": 2.93}, "neighbours": {"Y1": "4 Ir at 2.93 Å, 2 Zn at 3.12 Å, 1 Ru at 3.14 Å, 4 Mg at 3.31 Å and 2 Y at 3.64 Å", "Y2": "1 Ru at 2.86 Å, 4 Ir (2 at 2.94 and 2 at 2.99 Å), 2 Zn at 3.22 Å, 4 Mg (2 at 3.22 and 2 at 3.25 Å) and 1 Y at 3.64 Å", "Mg": "2 Ru at 2.69 Å, 2 Ir at 2.76 and 2.79 Å, 1 Zn at 3.01 Å, 1 Mg at 3.01 Å and 6 Y (2 at 3.22, 2 at 3.25 and 2 at 3.31 Å)", "Ru": "2 Zn at 2.58 Å, 4 Mg at 2.69 Å and 3 Y (2 at 2.86 and 1 at 3.14 Å)", "Ir": "2 Mg at 2.76 and 2.79 Å, 1 Zn at 2.77 Å and 6 Y (2 at 2.93, 2 at 2.94 and 2 at 2.99 Å)", "Zn": "2 Ru at 2.58 Å, 2 Ir at 2.77 Å, 2 Mg at 3.01 Å and 6 Y (2 at 3.12 and 4 at 3.22 Å)"}, "lowest_mixture_of_other_formulas": [{"formula": "YMgIr", "space_group": "Pnma", "share_of_atoms": 0.667, "formation_energy_eV_per_atom": -0.714, "structure_is_from": "OQMD"}, {"formula": "Y2RuZn4", "space_group": "P4/nmm", "share_of_atoms": 0.179, "formation_energy_eV_per_atom": -0.427, "structure_is_by_analogy": true}, {"formula": "YRu2", "space_group": "P6_3/mmc", "share_of_atoms": 0.103, "formation_energy_eV_per_atom": -0.314, "structure_is_from": "the Materials Project"}, {"formula": "Y3Ru2Zn", "space_group": "P4/mmm", "share_of_atoms": 0.051, "formation_energy_eV_per_atom": -0.371, "structure_is_from": "OQMD"}], "energy_above_that_mixture_meV_per_atom": 39}, "notes_on_the_results": {"notes": ["The formation energy is relative to hcp Y (ferromagnetic in r²SCAN, unlike the real metal; the moments lower that metal by about 40 meV per Y atom), hcp Mg, hcp Ru, fcc Ir and hcp Zn.", "Weak moments appear on a coarse mesh of k-points, but not on the finest. That is from parallel spins. Another start keeps up to 0.26 μB on an atom in its final run, but isn't counted as lower."]}, "run_times": {"relaxation_and_ground_state": ["The learned potential PET-MAD, first guess at the structure, which DFT may not use (9 atoms): 18 s on 4 vCPUs (AMD EPYC).", "Our DFT code, r²SCAN single point, 11 runs (9 atoms): from 13 s (180 k-points, light settings) to 62 s (240 k-points, spin-polarised, light settings) on 4 vCPUs (AMD EPYC), summing to 7.5 min.", "Our DFT code, r²SCAN single point, 12 runs (spin-polarised): from 18 s (18 atoms, 120 k-points, light settings) to 53 s (9 atoms, 528 k-points) on 16 vCPUs (AMD EPYC), summing to 7.6 min.", "Our DFT code, r²SCAN relaxation, 4 runs (5 steps): from 20 s (9 atoms, 480 k-points) to 55 s (18 atoms, 120 k-points, spin-polarised) on 16 vCPUs (AMD EPYC), summing to 2.0 min.", "Our DFT code, r²SCAN single point with band energies (9 atoms, 240 k-points, bands at 198 k-points): 12 s on 16 vCPUs (AMD EPYC).", "Our DFT code, r²SCAN single point with density of states (9 atoms, 112 k-points, 896-point k-mesh for the density of states): 10 s on 16 vCPUs (AMD EPYC).", "Our DFT code, r²SCAN+SOC single point with density of states (9 atoms, 112 k-points, 896-point k-mesh for the density of states): 31 s on 16 vCPUs (AMD EPYC).", "Together these used 3.3 vCPU-hours."]}}